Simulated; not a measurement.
{"formula": "Ca3Pd2Au2", "space_group": "C2/m", "property": "optical response and colour of a metal", "method": {"name": "r²SCAN", "program": "dft", "known_error": "In our tests on 21 metals, its reflectance near 633 nm missed the measured one by 4 percentage points in the median, but by 19 to 28 in copper, TiN and AuAl₂, and in an earlier test by 38 in VN."}, "notes": ["The spectrum is that of independent particles, without local fields or spin–orbit coupling. The free electrons' damping isn't calculated, but taken as 0.1 eV. The transitions between bands are smeared by 0.1 eV, and their lifetimes, which would smooth peaks and dips, are left out.", "A reflectance is a flat surface's at normal incidence, and the colour is that of its mirror reflection in daylight. They and ε are means over polarisations. The film is free-standing and has that mean ε, and the sunlight is AM1.5G. The sphere is far smaller than the wavelength, and a value for a range is a mean over photon energy.", "r²SCAN puts the filled d bands of Au too high, so any transitions from them begin too low, in a true metal by some tenths of an eV.", "The lowest plasmon is taken as the first energy at which ε₁ rises through zero with an ε₂ under 2, or under 5 if that zero is sharp. The strongest peak of energy loss can lie far higher. Over 8 eV ε₁ often grazes zero, so the plasmon can be many eV wide, and another zero could have counted. Its energy hasn't been tested against measurement."], "structure": {"cell": {"a": 9.977, "b": 4.22, "c": 7.396, "beta": 92.61}, "sites": [["Ca", "2a", 0, 0, 0], ["Ca", "4i", 0.3674, 0, 0.6419], ["Pd", "4i", 0.0834, 0, 0.6458], ["Au", "4i", 0.3043, 0, 0.133]], "relaxed_in": "r²SCAN", "starting_structure": "a calculated one from the Alexandria database"}, "values": {"unscreened_plasma_energy_of_free_electrons_eV": 4.72, "least_unscreened_plasma_energy_over_polarisations_eV": 4.12, "polarisation_of_plasmon_and_onset": "in the direction in which the crystal conducts best", "lowest_plasmon_eV": 8.7, "interband_onset_eV": null, "reflectance_percent": {"450 nm": 38, "550 nm": 49, "633 nm": 59, "650 nm": 60}, "permittivity_at_633_nm": {"ε1": -7.5, "ε2": 8.8}, "interband_ε2": {"0.5 eV": 51, "0.75 eV": 21, "1 eV": 26, "1.25 eV": 21, "1.5 eV": 15, "2 eV": 8.0, "3 eV": 5.9, "5 eV": 6.4}, "plasmonic_quality_−ε1/ε2_at_633_nm": 0.86, "colour_CIELAB": {"L*": 76, "a*": 5, "b*": 13, "C*": 14}, "sunlight_absorbed_by_an_opaque_piece_percent": 40, "daylight_through_a_10_nm_film_percent": 51, "width_of_hyperbolic_range_eV": 0.0, "absorption_of_a_small_sphere_in_water_um2_per_um3": {"400 to 700 nm": 29, "700 to 1350 nm": 8.6}, "mean_interband_ε2_from_800_to_2500_nm": 24}, "ground_state": {"method": "r²SCAN", "program": "dft", "energy_above_hull_meV_per_atom": 109, "magnetic_order": "none"}, "notes_on_the_results": {"notes": ["The free electrons' plasma energy is 4.72 eV (5.2 along b, 4.8 at 38° from a and 4.1 at 35° from c). The plasmon is given for light polarised in the direction in which the crystal conducts best. With the transitions between bands, the lowest plasmon lies at 8.70 eV, where that polarisation's ε₁ rises through zero and ε₂, with the free electrons' part, is 1.7.", "Up to 8 eV, the mean ε₂ of the transitions between bands has a local peak of 7.1 at 3.6 eV. For light polarised in the direction in which the crystal conducts best, the ε₂ of the transitions between bands is already over 1 at 0.3 eV, the lowest energy that is looked at, so no onset is given. A clear window, in which it stays under 1 just above the plasmon, is looked for only where the plasmon lies under 5 eV.", "At 633 nm, by axis, ε is −14 + 10i at 33° from c, −7.1 + 9.2i along b and −1.3 + 7.0i at 31° from a. Depending on the polarisation, the reflectance runs from 41 to 76%, a contrast of 35 points.", "The absorption of a small sphere of it in water has no strong, clear peak between 0.5 and 5 eV, but rises to 72 μm² per μm³ by 5 eV. The sphere's plasmon needs ε₁ near −3.5 and a small ε₂.", "From 2.18 eV to 5.17 eV, ε₁ is negative for one polarisation and positive for another. But to count as hyperbolic it has to be larger in size than ε₂ in both, and no such range is 0.05 eV wide. Within that stretch it comes nearest at 2.63 eV, where ε is −4.1 + 5.5i at 37° from c and 3.3 + 4.5i at 34° from a."]}, "run_times": {"this_property": ["r²SCAN single point with independent-particle optics (7 atoms, 360 k-points, 124 bands, k·p interpolation between the k-points): 2.1 min on 4 vCPUs (Intel Xeon)."]}}